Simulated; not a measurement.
{"formula": "Mn2Pd7Au2", "space_group": "Imm2", "property": "altermagnetism and spin splitting", "method": {"name": "r²SCAN", "program": "The DFT code and BoltzTraP2 26.3.1", "known_error": "Its classing of a given order agreed with a second analysis for all 137 antiferromagnets in our tests, and r²SCAN overstated the largest splitting by 40% in the one metal that we set against photoemission (Yang et al., arXiv:2405.12575)."}, "notes": ["These values belong to the calculated collinear order, which may well not be the real one, and another order would have others.", "The remaining notes are on the crystal's structure and ground state.", "r²SCAN can give a metal moments that are too large, or that the real one lacks, and can choose the wrong order."], "caution": "Some of these results are doubtful; see the notes after them.", "structure": {"cell": {"a": 4.179, "b": 12.03, "c": 6.929}, "sites": [["Mn", "4d", 0, 0.1984, 0], ["Pd", "2a", 0, 0, 0.193], ["Pd", "4d", 0, 0.1534, 0.4943], ["Pd", "4d", 0, 0.3419, 0.7125], ["Pd", "4d", 0, 0.3441, 0.2812], ["Au", "2a", 0, 0, 0.8006], ["Au", "2b", 0, 0.5, 0.9905]], "relaxed_in": "r²SCAN", "starting_structure": "a calculated one from the Alexandria database"}, "values": {"is_altermagnet": true, "largest_spin_moment_within_a_sphere_μB": 4.1, "wave_type": "d", "mean_splitting_in_the_top_1_eV_of_filled_states_eV": 0.025, "mean_splitting_in_the_bottom_1_eV_of_empty_states_eV": 0.035, "largest_splitting_in_those_filled_states_eV": 0.197, "largest_spin_polarisation_of_a_current_percent": 12, "is_clearly_below_other_sorts_of_order": false, "best_other_order_less_best_altermagnet_meV_per_magnetic_atom": 3.4}, "ground_state": {"method": "r²SCAN", "program": "dft", "energy_above_hull_meV_per_atom": 87, "magnetic_order": "antiferromagnetic"}, "notes_on_the_results": {"notes": ["In the calculated order, spins are parallel out to 4.18 Å, and opposed in all of the Mn–Mn pairs at 4.23 Å and in all at 4.77 Å. The real crystal's pattern can be another.", "It is an altermagnet, of d-wave type. No translation or inversion takes one spin's atoms to the other's, but a twofold rotation does. So the two spins' bands are split, with a sign that changes across two surfaces through Γ. Of the orders that were searched, the best that isn't an altermagnet lies within 4 meV per Mn of it, which is too close to rank. That compares the best order of each sort on the structure and k-points of the search's rougher runs, and so leaves out what each gains by relaxing. An order that alternates from cell to cell is no altermagnet. For each of the 4 distinct ways to double the cell, the one that is most like this order was also run, with no atom moved from this order's own relaxed structure. The lowest of those, which alternates across the (110) planes, lies within 4 meV per Mn of it, which is too close to rank. The energy that is given for the best other order counts the lowest of the doubled cells too.", "The splittings leave out spin–orbit coupling, and are between each band and the same band of the other spin at its k-point. A mean splitting is over a mesh of 1,009 k-points that is skewed to keep off the planes where symmetry allows no splitting. The largest splitting found in the top 1 eV of the filled states is 0.20 eV, between −0.93 and −0.73 eV from the Fermi level, at the zone-boundary point k = (0, 0.5, 0.5). Bands are paired in order of energy, which understates a splitting where they cross. By BoltzTraP2, at 300 K and with one relaxation time for both spins, a current is polarised by up to 12%, one way along [0 1 2] and the other way along [0 1 −2]. Here k is in the reciprocal axes of the conventional cell."]}, "run_times": {"this_property": ["r²SCAN single point with band energies (11 atoms, 480 k-points, bands at 504 k-points, spin-polarised): 2.2 min on 16 vCPUs (Intel Xeon).", "BoltzTraP2, band interpolation and Boltzmann transport for one spin (11 atoms, 8 bands, 352 irreducible k-points): 3 s on 16 vCPUs (AMD EPYC).", "r²SCAN single point, 5 runs (spin-polarised): from 23 s (11 atoms, 360 k-points) to 2.0 min (22 atoms, 180 k-points) on 16 vCPUs, summing to 6.0 min.", "Together these used 2.2 vCPU-hours."]}}